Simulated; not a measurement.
{"series": "XPS shifts: oxygen vacancies in amorphous Ga–Zn oxide (Ga:Zn = 1:2)", "what_changes": "the site", "about": "These values are gathered from the members' own records, and the series may have further members that aren't given here. A pair of members is compared in the methods that have both. The methods disagree on it if two put it in opposite orders, each by more than any stated margin, and it's otherwise too close to tell if one is within that margin. Signs are counted likewise. A percentage is null where the mean size is within the margin. Agreement between methods doesn't show that they're right.", "quantities": [{"quantity": "the change from the perfect film in the mean initial-state shift of the O within 4 Å of the defect at charge 0, in eV", "methods_and_checks": ["Plane-wave PAW DFT in VASP 6.6.1, with the potentials In_d, Ga_d_GW, Zn, O and H, at 450 eV, in a periodic amorphous cell of about 72 metal atoms, made self-consistent at the one k-point (¼, ¼, ¼). Each run begins with a rough one in PBEsol, which in a charged cell gives a BRMIX warning, as it starts from neutral atoms. Every run is a single point at a structure that r²SCAN relaxed in our DFT code, in a cell that a learned potential had quenched. A defect's structure is a minimum from a search about one site. It needn't be the lowest there, nor its charge the stable one. The cell has one defect for about 100 O, and a uniform background cancels any charge. Its O are matched to the perfect film's by the least movement, which also names any vacant site, and a distance from the defect is from the nearest of that site and its H. r²SCAN and LAK are meta-GGAs, and HSE06 is a screened hybrid. A shift is a core electron's binding energy, as XPS sees it, less its element's mean in the perfect cell. An initial-state shift has no hole, and is that of the depth of r²SCAN's 1s level, for the metals too. A shift with the hole comes from the cost in total energy of taking an electron from one atom's O 1s, In 3d, Ga 2p or Zn 2p shell and out of the cell, while the valence electrons relax, without spin, and the atoms and the other core electrons are held. That cost less the 1s level's depth is set against its mean over eight O, or two atoms of that metal, drawn at random from the perfect cell, and the difference is added to the initial-state shift. A defect's cell is aligned with the perfect one on the levels of the half of the atoms that lie furthest from the defect. The atoms described are any hydroxyl's O, the nearest metal to any H on metal and, where electrons are trapped, the nearby metal or pair of metals whose spheres gain most s electrons in r²SCAN. Beside an H, those must also match the metals that hold the electrons in our DFT code. If that leaves no O or no metal, the most changed one is added, which is that within 4 Å whose 1s level the defect moves most, up or down. In, Ga and Zn count as bonded to O within 2.65, 2.35 and 2.5 Å, and to H within 2.45, 2.2 and 2.25, and H to O within 1.3. An initial-state shift can have the wrong sign beside a defect: in our first 450 or so defects, r²SCAN's hole added 0.4 to 1.0 eV at a hydroxyl, and took 0.3 to 1.0 eV from a metal with trapped electrons, 0.2 ± 0.1 from a hydride's metal and 0.1 ± 0.2 from an O beside a vacancy. Beside a charged defect that was alone, with no free carriers, the shifts would be roughly 0.2 eV higher for each positive charge and lower for each negative one, which can be 100% of them, and that isn't added. The few drawn atoms leave the zero of the shifts with a hole unsure by about 0.04 eV, or 8% of a shift of 0.5 eV. In five defects' cells, a cutoff of 600 eV or four k-points moved r²SCAN's shifts by at most 0.01 eV, or 2% of their mean size. Between gases, such shifts were within about 5% of those of PySCF with all electrons, though each metal had only two or three gases. No larger cell was tried, and no second code has repeated a film. Against hydroxyls' measured O 1s shifts in eight crystalline hydroxides and oxyhydroxides, r²SCAN's were 14% (0.16 eV) off on average, mostly too small, which passes our bar of 25%. LAK's and HSE06's were 12% off. In amorphous InGaZnO₄, ZnGa₂O₄ and ZnAl₂O₄, seven separations of O 1s from a metal's line, less the same in that metal's own oxide, were 92% (0.23 eV) off in r²SCAN, which misses that bar, though the sources themselves scatter by 0.1 to 0.3 eV. The shifts of metal–metal bonds in GaSe and InSe had the right sign and were 33% too small, but are too few for a test. No shift at a vacancy or a hydride was checked."], "members": [{"member": "cell 1, site 108", "r²SCAN": 0.0}, {"member": "cell 1, site 117", "note": "Its form leaves a lasting rearrangement of the film.", "r²SCAN": -0.07}, {"member": "cell 1, site 123", "r²SCAN": -0.14}, {"member": "cell 1, site 154", "note": "Its form leaves a lasting rearrangement of the film.", "r²SCAN": -0.22}, {"member": "cell 2, site 108", "note": "Its form leaves a lasting rearrangement of the film.", "r²SCAN": -0.09}, {"member": "cell 2, site 131", "r²SCAN": 0.03}, {"member": "cell 2, site 134", "r²SCAN": -0.1}, {"member": "cell 2, site 95", "r²SCAN": -0.02}, {"member": "cell 3, site 113", "note": "Its form leaves a lasting rearrangement of the film.", "r²SCAN": -0.16}, {"member": "cell 3, site 124", "note": "Its form leaves a lasting rearrangement of the film.", "r²SCAN": -0.39}, {"member": "cell 3, site 128", "r²SCAN": 0.04}, {"member": "cell 3, site 96", "note": "Its form leaves a lasting rearrangement of the film.", "r²SCAN": 0.09}, {"member": "cell 4, site 104"}, {"member": "cell 4, site 120", "r²SCAN": 0.05}, {"member": "cell 4, site 152", "r²SCAN": 0.01}, {"member": "cell 4, site 75", "note": "Its form leaves a lasting rearrangement of the film.", "r²SCAN": -0.15}, {"member": "cell 5, site 113", "r²SCAN": 0.01}, {"member": "cell 5, site 116", "r²SCAN": 0.0}, {"member": "cell 5, site 126", "r²SCAN": 0.02}, {"member": "cell 5, site 138", "r²SCAN": -0.05}, {"member": "cell 6, site 126", "r²SCAN": 0.08}, {"member": "cell 6, site 147", "r²SCAN": 0.02}, {"member": "cell 6, site 73", "r²SCAN": -0.06}, {"member": "cell 6, site 99", "r²SCAN": 0.04}, {"member": "cell 7, site 107", "r²SCAN": 0.03}, {"member": "cell 7, site 122", "r²SCAN": -0.02}, {"member": "cell 7, site 137", "r²SCAN": -0.05}, {"member": "cell 7, site 140", "r²SCAN": -0.1}]}, {"quantity": "the change from the perfect film in the number of the cell's O with an initial-state shift of over +0.8 eV at charge 0", "methods_and_checks": ["Plane-wave PAW DFT in VASP 6.6.1, with the potentials In_d, Ga_d_GW, Zn, O and H, at 450 eV, in a periodic amorphous cell of about 72 metal atoms, made self-consistent at the one k-point (¼, ¼, ¼). Each run begins with a rough one in PBEsol, which in a charged cell gives a BRMIX warning, as it starts from neutral atoms. Every run is a single point at a structure that r²SCAN relaxed in our DFT code, in a cell that a learned potential had quenched. A defect's structure is a minimum from a search about one site. It needn't be the lowest there, nor its charge the stable one. The cell has one defect for about 100 O, and a uniform background cancels any charge. Its O are matched to the perfect film's by the least movement, which also names any vacant site, and a distance from the defect is from the nearest of that site and its H. r²SCAN and LAK are meta-GGAs, and HSE06 is a screened hybrid. A shift is a core electron's binding energy, as XPS sees it, less its element's mean in the perfect cell. An initial-state shift has no hole, and is that of the depth of r²SCAN's 1s level, for the metals too. A shift with the hole comes from the cost in total energy of taking an electron from one atom's O 1s, In 3d, Ga 2p or Zn 2p shell and out of the cell, while the valence electrons relax, without spin, and the atoms and the other core electrons are held. That cost less the 1s level's depth is set against its mean over eight O, or two atoms of that metal, drawn at random from the perfect cell, and the difference is added to the initial-state shift. A defect's cell is aligned with the perfect one on the levels of the half of the atoms that lie furthest from the defect. The atoms described are any hydroxyl's O, the nearest metal to any H on metal and, where electrons are trapped, the nearby metal or pair of metals whose spheres gain most s electrons in r²SCAN. Beside an H, those must also match the metals that hold the electrons in our DFT code. If that leaves no O or no metal, the most changed one is added, which is that within 4 Å whose 1s level the defect moves most, up or down. In, Ga and Zn count as bonded to O within 2.65, 2.35 and 2.5 Å, and to H within 2.45, 2.2 and 2.25, and H to O within 1.3. An initial-state shift can have the wrong sign beside a defect: in our first 450 or so defects, r²SCAN's hole added 0.4 to 1.0 eV at a hydroxyl, and took 0.3 to 1.0 eV from a metal with trapped electrons, 0.2 ± 0.1 from a hydride's metal and 0.1 ± 0.2 from an O beside a vacancy. Beside a charged defect that was alone, with no free carriers, the shifts would be roughly 0.2 eV higher for each positive charge and lower for each negative one, which can be 100% of them, and that isn't added. The few drawn atoms leave the zero of the shifts with a hole unsure by about 0.04 eV, or 8% of a shift of 0.5 eV. In five defects' cells, a cutoff of 600 eV or four k-points moved r²SCAN's shifts by at most 0.01 eV, or 2% of their mean size. Between gases, such shifts were within about 5% of those of PySCF with all electrons, though each metal had only two or three gases. No larger cell was tried, and no second code has repeated a film. Against hydroxyls' measured O 1s shifts in eight crystalline hydroxides and oxyhydroxides, r²SCAN's were 14% (0.16 eV) off on average, mostly too small, which passes our bar of 25%. LAK's and HSE06's were 12% off. In amorphous InGaZnO₄, ZnGa₂O₄ and ZnAl₂O₄, seven separations of O 1s from a metal's line, less the same in that metal's own oxide, were 92% (0.23 eV) off in r²SCAN, which misses that bar, though the sources themselves scatter by 0.1 to 0.3 eV. The shifts of metal–metal bonds in GaSe and InSe had the right sign and were 33% too small, but are too few for a test. No shift at a vacancy or a hydride was checked."], "members": [{"member": "cell 1, site 108", "r²SCAN": -1.0}, {"member": "cell 1, site 117", "note": "Its form leaves a lasting rearrangement of the film.", "r²SCAN": 0.0}, {"member": "cell 1, site 123", "r²SCAN": 0.0}, {"member": "cell 1, site 154", "note": "Its form leaves a lasting rearrangement of the film.", "r²SCAN": -2.0}, {"member": "cell 2, site 108", "note": "Its form leaves a lasting rearrangement of the film.", "r²SCAN": -1.0}, {"member": "cell 2, site 131", "r²SCAN": 0.0}, {"member": "cell 2, site 134", "r²SCAN": -2.0}, {"member": "cell 2, site 95", "r²SCAN": -2.0}, {"member": "cell 3, site 113", "note": "Its form leaves a lasting rearrangement of the film.", "r²SCAN": 0.0}, {"member": "cell 3, site 124", "note": "Its form leaves a lasting rearrangement of the film.", "r²SCAN": -2.0}, {"member": "cell 3, site 128", "r²SCAN": 0.0}, {"member": "cell 3, site 96", "note": "Its form leaves a lasting rearrangement of the film.", "r²SCAN": 1.0}, {"member": "cell 4, site 104", "r²SCAN": -1.0}, {"member": "cell 4, site 120", "r²SCAN": -1.0}, {"member": "cell 4, site 152", "r²SCAN": 0.0}, {"member": "cell 4, site 75", "note": "Its form leaves a lasting rearrangement of the film.", "r²SCAN": -1.0}, {"member": "cell 5, site 113", "r²SCAN": -1.0}, {"member": "cell 5, site 116", "r²SCAN": 1.0}, {"member": "cell 5, site 126", "r²SCAN": 0.0}, {"member": "cell 5, site 138", "r²SCAN": 0.0}, {"member": "cell 6, site 126", "r²SCAN": 0.0}, {"member": "cell 6, site 147", "r²SCAN": 1.0}, {"member": "cell 6, site 73", "r²SCAN": 0.0}, {"member": "cell 6, site 99", "r²SCAN": 0.0}, {"member": "cell 7, site 107", "r²SCAN": 0.0}, {"member": "cell 7, site 122", "r²SCAN": 0.0}, {"member": "cell 7, site 137", "r²SCAN": 0.0}, {"member": "cell 7, site 140", "r²SCAN": 1.0}]}, {"quantity": "the change from the perfect film in the mean initial-state shift of the O within 4 Å of the defect at charge +2, in eV", "methods_and_checks": ["Plane-wave PAW DFT in VASP 6.6.1, with the potentials In_d, Ga_d_GW, Zn, O and H, at 450 eV, in a periodic amorphous cell of about 72 metal atoms, made self-consistent at the one k-point (¼, ¼, ¼). Each run begins with a rough one in PBEsol, which in a charged cell gives a BRMIX warning, as it starts from neutral atoms. Every run is a single point at a structure that r²SCAN relaxed in our DFT code, in a cell that a learned potential had quenched. A defect's structure is a minimum from a search about one site. It needn't be the lowest there, nor its charge the stable one. The cell has one defect for about 100 O, and a uniform background cancels any charge. Its O are matched to the perfect film's by the least movement, which also names any vacant site, and a distance from the defect is from the nearest of that site and its H. r²SCAN and LAK are meta-GGAs, and HSE06 is a screened hybrid. A shift is a core electron's binding energy, as XPS sees it, less its element's mean in the perfect cell. An initial-state shift has no hole, and is that of the depth of r²SCAN's 1s level, for the metals too. A shift with the hole comes from the cost in total energy of taking an electron from one atom's O 1s, In 3d, Ga 2p or Zn 2p shell and out of the cell, while the valence electrons relax, without spin, and the atoms and the other core electrons are held. That cost less the 1s level's depth is set against its mean over eight O, or two atoms of that metal, drawn at random from the perfect cell, and the difference is added to the initial-state shift. A defect's cell is aligned with the perfect one on the levels of the half of the atoms that lie furthest from the defect. The atoms described are any hydroxyl's O, the nearest metal to any H on metal and, where electrons are trapped, the nearby metal or pair of metals whose spheres gain most s electrons in r²SCAN. Beside an H, those must also match the metals that hold the electrons in our DFT code. If that leaves no O or no metal, the most changed one is added, which is that within 4 Å whose 1s level the defect moves most, up or down. In, Ga and Zn count as bonded to O within 2.65, 2.35 and 2.5 Å, and to H within 2.45, 2.2 and 2.25, and H to O within 1.3. An initial-state shift can have the wrong sign beside a defect: in our first 450 or so defects, r²SCAN's hole added 0.4 to 1.0 eV at a hydroxyl, and took 0.3 to 1.0 eV from a metal with trapped electrons, 0.2 ± 0.1 from a hydride's metal and 0.1 ± 0.2 from an O beside a vacancy. Beside a charged defect that was alone, with no free carriers, the shifts would be roughly 0.2 eV higher for each positive charge and lower for each negative one, which can be 100% of them, and that isn't added. The few drawn atoms leave the zero of the shifts with a hole unsure by about 0.04 eV, or 8% of a shift of 0.5 eV. In five defects' cells, a cutoff of 600 eV or four k-points moved r²SCAN's shifts by at most 0.01 eV, or 2% of their mean size. Between gases, such shifts were within about 5% of those of PySCF with all electrons, though each metal had only two or three gases. No larger cell was tried, and no second code has repeated a film. Against hydroxyls' measured O 1s shifts in eight crystalline hydroxides and oxyhydroxides, r²SCAN's were 14% (0.16 eV) off on average, mostly too small, which passes our bar of 25%. LAK's and HSE06's were 12% off. In amorphous InGaZnO₄, ZnGa₂O₄ and ZnAl₂O₄, seven separations of O 1s from a metal's line, less the same in that metal's own oxide, were 92% (0.23 eV) off in r²SCAN, which misses that bar, though the sources themselves scatter by 0.1 to 0.3 eV. The shifts of metal–metal bonds in GaSe and InSe had the right sign and were 33% too small, but are too few for a test. No shift at a vacancy or a hydride was checked."], "members": [{"member": "cell 1, site 108", "r²SCAN": 0.15}, {"member": "cell 1, site 117", "r²SCAN": -0.04}, {"member": "cell 1, site 123", "note": "Its form lies over another that a wider search found at its site.", "r²SCAN": 0.26}, {"member": "cell 1, site 154", "note": "Its form lies over another that a wider search found at its site.", "r²SCAN": 0.03}, {"member": "cell 1, site 154, from a later search", "note": "Its form leaves a lasting rearrangement of the film.", "r²SCAN": 0.09}, {"member": "cell 2, site 108", "note": "Its form leaves a lasting rearrangement of the film.", "r²SCAN": 0.21}, {"member": "cell 2, site 131", "note": "Its form leaves a lasting rearrangement of the film.", "r²SCAN": 0.1}, {"member": "cell 2, site 134", "note": "Its form leaves a lasting rearrangement of the film.", "r²SCAN": 0.21}, {"member": "cell 2, site 95", "note": "Its form leaves a lasting rearrangement of the film.", "r²SCAN": 0.08}, {"member": "cell 3, site 113", "note": "Its form leaves a lasting rearrangement of the film.", "r²SCAN": -0.16}, {"member": "cell 3, site 124", "r²SCAN": 0.09}, {"member": "cell 3, site 128", "r²SCAN": 0.47}, {"member": "cell 3, site 96", "note": "Its form leaves a lasting rearrangement of the film."}, {"member": "cell 4, site 104", "r²SCAN": 0.0}, {"member": "cell 4, site 120", "r²SCAN": 0.13}, {"member": "cell 4, site 152", "note": "Its form leaves a lasting rearrangement of the film.", "r²SCAN": 0.1}, {"member": "cell 4, site 75", "note": "Its form leaves a lasting rearrangement of the film.", "r²SCAN": 0.14}, {"member": "cell 5, site 113", "r²SCAN": 0.11}, {"member": "cell 5, site 116", "note": "Its form leaves a lasting rearrangement of the film. Its form lies over another that a wider search found at its site."}, {"member": "cell 5, site 126", "note": "Its form leaves a lasting rearrangement of the film. Its form lies over another that a wider search found at its site.", "r²SCAN": 0.15}, {"member": "cell 5, site 138", "note": "Its form leaves a lasting rearrangement of the film.", "r²SCAN": -0.02}, {"member": "cell 6, site 126", "r²SCAN": 0.52}, {"member": "cell 6, site 147", "note": "Its form leaves a lasting rearrangement of the film.", "r²SCAN": 0.07}, {"member": "cell 6, site 73", "r²SCAN": 0.24}, {"member": "cell 6, site 99", "note": "Its form leaves a lasting rearrangement of the film.", "r²SCAN": 0.24}, {"member": "cell 7, site 107", "note": "Its form lies over another that a wider search found at its site.", "r²SCAN": -0.22}, {"member": "cell 7, site 107, from a later search", "note": "Its form leaves a lasting rearrangement of the film.", "r²SCAN": 0.3}, {"member": "cell 7, site 122", "note": "Its form leaves a lasting rearrangement of the film. Its form lies over another that a wider search found at its site.", "r²SCAN": 0.47}, {"member": "cell 7, site 122, from a later search", "note": "Its form leaves a lasting rearrangement of the film.", "r²SCAN": 0.33}, {"member": "cell 7, site 137", "note": "Its form leaves a lasting rearrangement of the film.", "r²SCAN": 0.12}, {"member": "cell 7, site 140", "r²SCAN": -0.01}]}, {"quantity": "the change from the perfect film in the number of the cell's O with an initial-state shift of over +0.8 eV at charge +2", "methods_and_checks": ["Plane-wave PAW DFT in VASP 6.6.1, with the potentials In_d, Ga_d_GW, Zn, O and H, at 450 eV, in a periodic amorphous cell of about 72 metal atoms, made self-consistent at the one k-point (¼, ¼, ¼). Each run begins with a rough one in PBEsol, which in a charged cell gives a BRMIX warning, as it starts from neutral atoms. Every run is a single point at a structure that r²SCAN relaxed in our DFT code, in a cell that a learned potential had quenched. A defect's structure is a minimum from a search about one site. It needn't be the lowest there, nor its charge the stable one. The cell has one defect for about 100 O, and a uniform background cancels any charge. Its O are matched to the perfect film's by the least movement, which also names any vacant site, and a distance from the defect is from the nearest of that site and its H. r²SCAN and LAK are meta-GGAs, and HSE06 is a screened hybrid. A shift is a core electron's binding energy, as XPS sees it, less its element's mean in the perfect cell. An initial-state shift has no hole, and is that of the depth of r²SCAN's 1s level, for the metals too. A shift with the hole comes from the cost in total energy of taking an electron from one atom's O 1s, In 3d, Ga 2p or Zn 2p shell and out of the cell, while the valence electrons relax, without spin, and the atoms and the other core electrons are held. That cost less the 1s level's depth is set against its mean over eight O, or two atoms of that metal, drawn at random from the perfect cell, and the difference is added to the initial-state shift. A defect's cell is aligned with the perfect one on the levels of the half of the atoms that lie furthest from the defect. The atoms described are any hydroxyl's O, the nearest metal to any H on metal and, where electrons are trapped, the nearby metal or pair of metals whose spheres gain most s electrons in r²SCAN. Beside an H, those must also match the metals that hold the electrons in our DFT code. If that leaves no O or no metal, the most changed one is added, which is that within 4 Å whose 1s level the defect moves most, up or down. In, Ga and Zn count as bonded to O within 2.65, 2.35 and 2.5 Å, and to H within 2.45, 2.2 and 2.25, and H to O within 1.3. An initial-state shift can have the wrong sign beside a defect: in our first 450 or so defects, r²SCAN's hole added 0.4 to 1.0 eV at a hydroxyl, and took 0.3 to 1.0 eV from a metal with trapped electrons, 0.2 ± 0.1 from a hydride's metal and 0.1 ± 0.2 from an O beside a vacancy. Beside a charged defect that was alone, with no free carriers, the shifts would be roughly 0.2 eV higher for each positive charge and lower for each negative one, which can be 100% of them, and that isn't added. The few drawn atoms leave the zero of the shifts with a hole unsure by about 0.04 eV, or 8% of a shift of 0.5 eV. In five defects' cells, a cutoff of 600 eV or four k-points moved r²SCAN's shifts by at most 0.01 eV, or 2% of their mean size. Between gases, such shifts were within about 5% of those of PySCF with all electrons, though each metal had only two or three gases. No larger cell was tried, and no second code has repeated a film. Against hydroxyls' measured O 1s shifts in eight crystalline hydroxides and oxyhydroxides, r²SCAN's were 14% (0.16 eV) off on average, mostly too small, which passes our bar of 25%. LAK's and HSE06's were 12% off. In amorphous InGaZnO₄, ZnGa₂O₄ and ZnAl₂O₄, seven separations of O 1s from a metal's line, less the same in that metal's own oxide, were 92% (0.23 eV) off in r²SCAN, which misses that bar, though the sources themselves scatter by 0.1 to 0.3 eV. The shifts of metal–metal bonds in GaSe and InSe had the right sign and were 33% too small, but are too few for a test. No shift at a vacancy or a hydride was checked."], "members": [{"member": "cell 1, site 108", "r²SCAN": 2.0}, {"member": "cell 1, site 117", "r²SCAN": -1.0}, {"member": "cell 1, site 123", "note": "Its form lies over another that a wider search found at its site.", "r²SCAN": 1.0}, {"member": "cell 1, site 154", "note": "Its form lies over another that a wider search found at its site.", "r²SCAN": 0.0}, {"member": "cell 1, site 154, from a later search", "note": "Its form leaves a lasting rearrangement of the film.", "r²SCAN": 0.0}, {"member": "cell 2, site 108", "note": "Its form leaves a lasting rearrangement of the film.", "r²SCAN": 3.0}, {"member": "cell 2, site 131", "note": "Its form leaves a lasting rearrangement of the film.", "r²SCAN": -1.0}, {"member": "cell 2, site 134", "note": "Its form leaves a lasting rearrangement of the film.", "r²SCAN": -1.0}, {"member": "cell 2, site 95", "note": "Its form leaves a lasting rearrangement of the film.", "r²SCAN": 0.0}, {"member": "cell 3, site 113", "note": "Its form leaves a lasting rearrangement of the film.", "r²SCAN": -2.0}, {"member": "cell 3, site 124", "r²SCAN": 3.0}, {"member": "cell 3, site 128", "r²SCAN": 3.0}, {"member": "cell 3, site 96", "note": "Its form leaves a lasting rearrangement of the film.", "r²SCAN": 0.0}, {"member": "cell 4, site 104", "r²SCAN": 1.0}, {"member": "cell 4, site 120", "r²SCAN": 0.0}, {"member": "cell 4, site 152", "note": "Its form leaves a lasting rearrangement of the film.", "r²SCAN": 0.0}, {"member": "cell 4, site 75", "note": "Its form leaves a lasting rearrangement of the film.", "r²SCAN": 1.0}, {"member": "cell 5, site 113", "r²SCAN": 0.0}, {"member": "cell 5, site 116", "note": "Its form leaves a lasting rearrangement of the film. Its form lies over another that a wider search found at its site.", "r²SCAN": 1.0}, {"member": "cell 5, site 126", "note": "Its form leaves a lasting rearrangement of the film. Its form lies over another that a wider search found at its site.", "r²SCAN": 1.0}, {"member": "cell 5, site 138", "note": "Its form leaves a lasting rearrangement of the film.", "r²SCAN": 0.0}, {"member": "cell 6, site 126", "r²SCAN": 5.0}, {"member": "cell 6, site 147", "note": "Its form leaves a lasting rearrangement of the film.", "r²SCAN": 2.0}, {"member": "cell 6, site 73", "r²SCAN": 2.0}, {"member": "cell 6, site 99", "note": "Its form leaves a lasting rearrangement of the film.", "r²SCAN": 1.0}, {"member": "cell 7, site 107", "note": "Its form lies over another that a wider search found at its site.", "r²SCAN": 0.0}, {"member": "cell 7, site 107, from a later search", "note": "Its form leaves a lasting rearrangement of the film.", "r²SCAN": 4.0}, {"member": "cell 7, site 122", "note": "Its form leaves a lasting rearrangement of the film. Its form lies over another that a wider search found at its site.", "r²SCAN": 1.0}, {"member": "cell 7, site 122, from a later search", "note": "Its form leaves a lasting rearrangement of the film.", "r²SCAN": 2.0}, {"member": "cell 7, site 137", "note": "Its form leaves a lasting rearrangement of the film.", "r²SCAN": 0.0}, {"member": "cell 7, site 140", "r²SCAN": 0.0}]}, {"quantity": "the Ga 2p shift of a metal with a share of the trapped electrons at charge 0, with the hole, in eV", "methods_and_checks": ["Plane-wave PAW DFT in VASP 6.6.1, with the potentials In_d, Ga_d_GW, Zn, O and H, at 450 eV, in a periodic amorphous cell of about 72 metal atoms, made self-consistent at the one k-point (¼, ¼, ¼). Each run begins with a rough one in PBEsol, which in a charged cell gives a BRMIX warning, as it starts from neutral atoms. Every run is a single point at a structure that r²SCAN relaxed in our DFT code, in a cell that a learned potential had quenched. A defect's structure is a minimum from a search about one site. It needn't be the lowest there, nor its charge the stable one. The cell has one defect for about 100 O, and a uniform background cancels any charge. Its O are matched to the perfect film's by the least movement, which also names any vacant site, and a distance from the defect is from the nearest of that site and its H. r²SCAN and LAK are meta-GGAs, and HSE06 is a screened hybrid. A shift is a core electron's binding energy, as XPS sees it, less its element's mean in the perfect cell. An initial-state shift has no hole, and is that of the depth of r²SCAN's 1s level, for the metals too. A shift with the hole comes from the cost in total energy of taking an electron from one atom's O 1s, In 3d, Ga 2p or Zn 2p shell and out of the cell, while the valence electrons relax, without spin, and the atoms and the other core electrons are held. That cost less the 1s level's depth is set against its mean over eight O, or two atoms of that metal, drawn at random from the perfect cell, and the difference is added to the initial-state shift. A defect's cell is aligned with the perfect one on the levels of the half of the atoms that lie furthest from the defect. The atoms described are any hydroxyl's O, the nearest metal to any H on metal and, where electrons are trapped, the nearby metal or pair of metals whose spheres gain most s electrons in r²SCAN. Beside an H, those must also match the metals that hold the electrons in our DFT code. If that leaves no O or no metal, the most changed one is added, which is that within 4 Å whose 1s level the defect moves most, up or down. In, Ga and Zn count as bonded to O within 2.65, 2.35 and 2.5 Å, and to H within 2.45, 2.2 and 2.25, and H to O within 1.3. An initial-state shift can have the wrong sign beside a defect: in our first 450 or so defects, r²SCAN's hole added 0.4 to 1.0 eV at a hydroxyl, and took 0.3 to 1.0 eV from a metal with trapped electrons, 0.2 ± 0.1 from a hydride's metal and 0.1 ± 0.2 from an O beside a vacancy. Beside a charged defect that was alone, with no free carriers, the shifts would be roughly 0.2 eV higher for each positive charge and lower for each negative one, which can be 100% of them, and that isn't added. The few drawn atoms leave the zero of the shifts with a hole unsure by about 0.04 eV, or 8% of a shift of 0.5 eV. In five defects' cells, a cutoff of 600 eV or four k-points moved r²SCAN's shifts by at most 0.01 eV, or 2% of their mean size. Between gases, such shifts were within about 5% of those of PySCF with all electrons, though each metal had only two or three gases. No larger cell was tried, and no second code has repeated a film. Against hydroxyls' measured O 1s shifts in eight crystalline hydroxides and oxyhydroxides, r²SCAN's were 14% (0.16 eV) off on average, mostly too small, which passes our bar of 25%. LAK's and HSE06's were 12% off. In amorphous InGaZnO₄, ZnGa₂O₄ and ZnAl₂O₄, seven separations of O 1s from a metal's line, less the same in that metal's own oxide, were 92% (0.23 eV) off in r²SCAN, which misses that bar, though the sources themselves scatter by 0.1 to 0.3 eV. The shifts of metal–metal bonds in GaSe and InSe had the right sign and were 33% too small, but are too few for a test. No shift at a vacancy or a hydride was checked."], "members": [{"member": "cell 1, site 108, Ga 6 (3 O)", "r²SCAN": -0.04, "LAK": -0.01, "HSE06": -0.04}, {"member": "cell 1, site 117, Ga 16 (3 O)", "note": "Its form leaves a lasting rearrangement of the film.", "r²SCAN": -0.97, "LAK": -1.02, "HSE06": -1.05}, {"member": "cell 1, site 123, Ga 15 (3 O)", "r²SCAN": -0.47, "LAK": -0.49, "HSE06": -0.51}, {"member": "cell 1, site 154, Ga 14 (4 O)", "note": "Its form leaves a lasting rearrangement of the film.", "r²SCAN": 0.07, "LAK": 0.09, "HSE06": 0.05}, {"member": "cell 1, site 154, Ga 20 (3 O)", "note": "Its form leaves a lasting rearrangement of the film.", "r²SCAN": -0.19, "LAK": -0.22, "HSE06": -0.21}, {"member": "cell 2, site 108, Ga 17 (3 O)", "note": "Its form leaves a lasting rearrangement of the film.", "r²SCAN": -0.24, "LAK": -0.23, "HSE06": -0.24}, {"member": "cell 2, site 108, Ga 22 (3 O)", "note": "Its form leaves a lasting rearrangement of the film.", "r²SCAN": -0.17, "LAK": -0.16, "HSE06": -0.18}, {"member": "cell 2, site 131, Ga 2 (3 O)", "r²SCAN": -0.13, "LAK": -0.12, "HSE06": -0.11}, {"member": "cell 2, site 131, Ga 23 (3 O)", "r²SCAN": -0.34, "LAK": -0.34, "HSE06": -0.33}, {"member": "cell 2, site 95, Ga 3 (3 O)", "r²SCAN": -0.45, "LAK": -0.42, "HSE06": -0.47}, {"member": "cell 3, site 124, Ga 17 (3 O)", "note": "Its form leaves a lasting rearrangement of the film.", "r²SCAN": -0.66, "LAK": -0.66}, {"member": "cell 4, site 152, Ga 22 (3 O)", "LAK": -0.38}, {"member": "cell 4, site 75, Ga 3 (3 O)", "note": "Its form leaves a lasting rearrangement of the film.", "r²SCAN": -0.03, "LAK": -0.08, "HSE06": -0.04}, {"member": "cell 4, site 75, Ga 6 (3 O)", "note": "Its form leaves a lasting rearrangement of the film.", "r²SCAN": -0.15, "LAK": -0.22, "HSE06": -0.16}, {"member": "cell 5, site 113, Ga 22 (3 O)", "r²SCAN": -0.47, "LAK": -0.44, "HSE06": -0.52}, {"r²SCAN": -0.51, "LAK": -0.47, "HSE06": -0.56}, {"member": "cell 5, site 126, Ga 8 (4 O)", "r²SCAN": -0.23, "LAK": -0.19, "HSE06": -0.26}, {"member": "cell 5, site 138, Ga 2 (4 O)", "r²SCAN": 0.02, "LAK": 0.08, "HSE06": 0.05}, {"member": "cell 6, site 126, Ga 13 (3 O)", "r²SCAN": -0.55, "LAK": -0.55, "HSE06": -0.63}, {"member": "cell 6, site 147, Ga 21 (3 O)", "r²SCAN": -0.08, "LAK": -0.06, "HSE06": -0.1}, {"member": "cell 6, site 73, Ga 17 (3 O)", "r²SCAN": -0.57, "LAK": -0.59, "HSE06": -0.61}, {"member": "cell 6, site 99, Ga 14 (3 O)", "r²SCAN": -0.28, "LAK": -0.27, "HSE06": -0.29}, {"member": "cell 6, site 99, Ga 18 (3 O)", "r²SCAN": -0.26, "LAK": -0.24, "HSE06": -0.27}, {"member": "cell 7, site 107, Ga 7 (3 O)", "r²SCAN": -0.56, "LAK": -0.6, "HSE06": -0.62}, {"member": "cell 7, site 122, Ga 18 (3 O)", "r²SCAN": -0.6, "LAK": -0.62, "HSE06": -0.66}, {"member": "cell 7, site 140, Ga 9 (3 O)", "HSE06": -0.52}]}, {"quantity": "the O 1s shift of the most changed O within 4 Å at charge 0, with the hole, in eV", "methods_and_checks": ["Plane-wave PAW DFT in VASP 6.6.1, with the potentials In_d, Ga_d_GW, Zn, O and H, at 450 eV, in a periodic amorphous cell of about 72 metal atoms, made self-consistent at the one k-point (¼, ¼, ¼). Each run begins with a rough one in PBEsol, which in a charged cell gives a BRMIX warning, as it starts from neutral atoms. Every run is a single point at a structure that r²SCAN relaxed in our DFT code, in a cell that a learned potential had quenched. A defect's structure is a minimum from a search about one site. It needn't be the lowest there, nor its charge the stable one. The cell has one defect for about 100 O, and a uniform background cancels any charge. Its O are matched to the perfect film's by the least movement, which also names any vacant site, and a distance from the defect is from the nearest of that site and its H. r²SCAN and LAK are meta-GGAs, and HSE06 is a screened hybrid. A shift is a core electron's binding energy, as XPS sees it, less its element's mean in the perfect cell. An initial-state shift has no hole, and is that of the depth of r²SCAN's 1s level, for the metals too. A shift with the hole comes from the cost in total energy of taking an electron from one atom's O 1s, In 3d, Ga 2p or Zn 2p shell and out of the cell, while the valence electrons relax, without spin, and the atoms and the other core electrons are held. That cost less the 1s level's depth is set against its mean over eight O, or two atoms of that metal, drawn at random from the perfect cell, and the difference is added to the initial-state shift. A defect's cell is aligned with the perfect one on the levels of the half of the atoms that lie furthest from the defect. The atoms described are any hydroxyl's O, the nearest metal to any H on metal and, where electrons are trapped, the nearby metal or pair of metals whose spheres gain most s electrons in r²SCAN. Beside an H, those must also match the metals that hold the electrons in our DFT code. If that leaves no O or no metal, the most changed one is added, which is that within 4 Å whose 1s level the defect moves most, up or down. In, Ga and Zn count as bonded to O within 2.65, 2.35 and 2.5 Å, and to H within 2.45, 2.2 and 2.25, and H to O within 1.3. An initial-state shift can have the wrong sign beside a defect: in our first 450 or so defects, r²SCAN's hole added 0.4 to 1.0 eV at a hydroxyl, and took 0.3 to 1.0 eV from a metal with trapped electrons, 0.2 ± 0.1 from a hydride's metal and 0.1 ± 0.2 from an O beside a vacancy. Beside a charged defect that was alone, with no free carriers, the shifts would be roughly 0.2 eV higher for each positive charge and lower for each negative one, which can be 100% of them, and that isn't added. The few drawn atoms leave the zero of the shifts with a hole unsure by about 0.04 eV, or 8% of a shift of 0.5 eV. In five defects' cells, a cutoff of 600 eV or four k-points moved r²SCAN's shifts by at most 0.01 eV, or 2% of their mean size. Between gases, such shifts were within about 5% of those of PySCF with all electrons, though each metal had only two or three gases. No larger cell was tried, and no second code has repeated a film. Against hydroxyls' measured O 1s shifts in eight crystalline hydroxides and oxyhydroxides, r²SCAN's were 14% (0.16 eV) off on average, mostly too small, which passes our bar of 25%. LAK's and HSE06's were 12% off. In amorphous InGaZnO₄, ZnGa₂O₄ and ZnAl₂O₄, seven separations of O 1s from a metal's line, less the same in that metal's own oxide, were 92% (0.23 eV) off in r²SCAN, which misses that bar, though the sources themselves scatter by 0.1 to 0.3 eV. The shifts of metal–metal bonds in GaSe and InSe had the right sign and were 33% too small, but are too few for a test. No shift at a vacancy or a hydride was checked."], "members": [{"member": "cell 1, site 108, O 112 (GaZn3)", "LAK": -0.4, "HSE06": -0.4}, {"member": "cell 1, site 117, O 74 (Ga2Zn)", "note": "Its form leaves a lasting rearrangement of the film.", "r²SCAN": -0.66, "LAK": -0.67, "HSE06": -0.7}, {"member": "cell 1, site 123, O 93 (GaZn2)", "r²SCAN": -0.92, "LAK": -0.96, "HSE06": -0.97}, {"member": "cell 1, site 154, O 126 (GaZn2)", "note": "Its form leaves a lasting rearrangement of the film.", "r²SCAN": 0.14, "LAK": 0.15, "HSE06": 0.11}, {"member": "cell 2, site 108, O 97 (Ga3Zn)", "note": "Its form leaves a lasting rearrangement of the film.", "HSE06": 1.14}, {"member": "cell 2, site 131, O 130 (GaZn3)", "r²SCAN": 0.09, "LAK": 0.09, "HSE06": 0.12}, {"member": "cell 2, site 134, O 82 (GaZn2)", "r²SCAN": -0.67, "LAK": -0.69, "HSE06": -0.72}, {"member": "cell 2, site 95, O 112 (Ga2Zn)", "r²SCAN": 0.51, "LAK": 0.52}, {"member": "cell 3, site 113, O 83 (Zn4)", "note": "Its form leaves a lasting rearrangement of the film.", "r²SCAN": -0.75, "LAK": -0.81, "HSE06": -0.82}, {"member": "cell 3, site 124, O 111 (Ga2Zn)", "note": "Its form leaves a lasting rearrangement of the film.", "HSE06": -0.38}, {"member": "cell 3, site 96, O 78 (GaZn2)", "note": "Its form leaves a lasting rearrangement of the film.", "r²SCAN": 0.02, "LAK": 0.01, "HSE06": 0.0}, {"member": "cell 4, site 104, O 93 (Zn3)", "r²SCAN": -0.91, "LAK": -0.92, "HSE06": -0.95}, {"member": "cell 4, site 120, O 79 (Zn4)", "r²SCAN": -0.28, "LAK": -0.3, "HSE06": -0.28}, {"member": "cell 4, site 152, O 95 (GaZn3)", "r²SCAN": -0.34, "LAK": -0.35, "HSE06": -0.35}, {"member": "cell 4, site 75, O 139 (Ga2Zn)", "note": "Its form leaves a lasting rearrangement of the film.", "r²SCAN": 0.03, "LAK": 0.04, "HSE06": 0.04}, {"member": "cell 5, site 113, O 107 (Ga3Zn)", "r²SCAN": 0.64, "LAK": 0.66, "HSE06": 0.67}, {"LAK": 0.49, "HSE06": 0.49}, {"member": "cell 5, site 126, O 79 (GaZn2)", "r²SCAN": -0.69, "LAK": -0.7, "HSE06": -0.74}, {"member": "cell 5, site 138, O 130 (Zn3)", "HSE06": -0.8}, {"member": "cell 6, site 126, O 136 (Zn4)", "r²SCAN": -0.54, "LAK": -0.6, "HSE06": -0.62}, {"member": "cell 6, site 147, O 135 (GaZn3)", "r²SCAN": -0.03, "LAK": -0.07, "HSE06": -0.05}, {"member": "cell 6, site 73, O 121 (Zn4)", "r²SCAN": -0.16, "LAK": -0.19, "HSE06": -0.2}, {"member": "cell 6, site 99, O 126 (Ga2Zn)", "r²SCAN": 0.89, "LAK": 0.9, "HSE06": 0.94}, {"member": "cell 7, site 107, O 129 (Zn4)", "r²SCAN": -0.17, "LAK": -0.18, "HSE06": -0.21}, {"member": "cell 7, site 122, O 77 (GaZn3)", "r²SCAN": -0.49, "LAK": -0.5, "HSE06": -0.52}, {"member": "cell 7, site 140, O 89 (Zn4)", "r²SCAN": -0.87, "LAK": -0.9, "HSE06": -0.95}]}, {"quantity": "the O 1s shift of the most changed O within 4 Å at charge +2, with the hole, in eV", "methods_and_checks": ["Plane-wave PAW DFT in VASP 6.6.1, with the potentials In_d, Ga_d_GW, Zn, O and H, at 450 eV, in a periodic amorphous cell of about 72 metal atoms, made self-consistent at the one k-point (¼, ¼, ¼). Each run begins with a rough one in PBEsol, which in a charged cell gives a BRMIX warning, as it starts from neutral atoms. Every run is a single point at a structure that r²SCAN relaxed in our DFT code, in a cell that a learned potential had quenched. A defect's structure is a minimum from a search about one site. It needn't be the lowest there, nor its charge the stable one. The cell has one defect for about 100 O, and a uniform background cancels any charge. Its O are matched to the perfect film's by the least movement, which also names any vacant site, and a distance from the defect is from the nearest of that site and its H. r²SCAN and LAK are meta-GGAs, and HSE06 is a screened hybrid. A shift is a core electron's binding energy, as XPS sees it, less its element's mean in the perfect cell. An initial-state shift has no hole, and is that of the depth of r²SCAN's 1s level, for the metals too. A shift with the hole comes from the cost in total energy of taking an electron from one atom's O 1s, In 3d, Ga 2p or Zn 2p shell and out of the cell, while the valence electrons relax, without spin, and the atoms and the other core electrons are held. That cost less the 1s level's depth is set against its mean over eight O, or two atoms of that metal, drawn at random from the perfect cell, and the difference is added to the initial-state shift. A defect's cell is aligned with the perfect one on the levels of the half of the atoms that lie furthest from the defect. The atoms described are any hydroxyl's O, the nearest metal to any H on metal and, where electrons are trapped, the nearby metal or pair of metals whose spheres gain most s electrons in r²SCAN. Beside an H, those must also match the metals that hold the electrons in our DFT code. If that leaves no O or no metal, the most changed one is added, which is that within 4 Å whose 1s level the defect moves most, up or down. In, Ga and Zn count as bonded to O within 2.65, 2.35 and 2.5 Å, and to H within 2.45, 2.2 and 2.25, and H to O within 1.3. An initial-state shift can have the wrong sign beside a defect: in our first 450 or so defects, r²SCAN's hole added 0.4 to 1.0 eV at a hydroxyl, and took 0.3 to 1.0 eV from a metal with trapped electrons, 0.2 ± 0.1 from a hydride's metal and 0.1 ± 0.2 from an O beside a vacancy. Beside a charged defect that was alone, with no free carriers, the shifts would be roughly 0.2 eV higher for each positive charge and lower for each negative one, which can be 100% of them, and that isn't added. The few drawn atoms leave the zero of the shifts with a hole unsure by about 0.04 eV, or 8% of a shift of 0.5 eV. In five defects' cells, a cutoff of 600 eV or four k-points moved r²SCAN's shifts by at most 0.01 eV, or 2% of their mean size. Between gases, such shifts were within about 5% of those of PySCF with all electrons, though each metal had only two or three gases. No larger cell was tried, and no second code has repeated a film. Against hydroxyls' measured O 1s shifts in eight crystalline hydroxides and oxyhydroxides, r²SCAN's were 14% (0.16 eV) off on average, mostly too small, which passes our bar of 25%. LAK's and HSE06's were 12% off. In amorphous InGaZnO₄, ZnGa₂O₄ and ZnAl₂O₄, seven separations of O 1s from a metal's line, less the same in that metal's own oxide, were 92% (0.23 eV) off in r²SCAN, which misses that bar, though the sources themselves scatter by 0.1 to 0.3 eV. The shifts of metal–metal bonds in GaSe and InSe had the right sign and were 33% too small, but are too few for a test. No shift at a vacancy or a hydride was checked."], "members": [{"LAK": 0.28, "HSE06": 0.26}, {"member": "cell 1, site 117, O 86 (Zn3)", "r²SCAN": -0.94, "LAK": -0.95, "HSE06": -1.02}, {"member": "cell 1, site 123, O 93 (Ga2Zn)", "note": "Its form lies over another that a wider search found at its site.", "r²SCAN": 0.61, "LAK": 0.63, "HSE06": 0.67}, {"member": "cell 1, site 154, O 101 (GaZn3)", "note": "Its form lies over another that a wider search found at its site.", "r²SCAN": -0.04, "LAK": -0.04, "HSE06": -0.06}, {"member": "cell 1, site 154, from a later search, O 101 (GaZn3)", "note": "Its form leaves a lasting rearrangement of the film.", "r²SCAN": 0.06, "LAK": 0.05, "HSE06": 0.03}, {"member": "cell 2, site 108, O 97 (Ga3Zn)", "note": "Its form leaves a lasting rearrangement of the film.", "r²SCAN": 1.25, "LAK": 1.28, "HSE06": 1.33}, {"member": "cell 2, site 131, O 145 (GaZn3)", "note": "Its form leaves a lasting rearrangement of the film.", "r²SCAN": 0.63, "LAK": 0.64, "HSE06": 0.68}, {"member": "cell 2, site 134, O 82 (GaZn3)", "note": "Its form leaves a lasting rearrangement of the film.", "r²SCAN": 0.24, "LAK": 0.23}, {"member": "cell 2, site 95, O 73 (Ga2Zn2)", "note": "Its form leaves a lasting rearrangement of the film.", "r²SCAN": 0.7, "LAK": 0.69, "HSE06": 0.74}, {"member": "cell 3, site 113, O 145 (GaZn3)", "note": "Its form leaves a lasting rearrangement of the film.", "r²SCAN": 0.01, "LAK": -0.01, "HSE06": -0.01}, {"member": "cell 3, site 124, O 76 (GaZn3)", "r²SCAN": 0.38, "LAK": 0.39, "HSE06": 0.41}, {"r²SCAN": 0.6, "LAK": 0.59, "HSE06": 0.63}, {"member": "cell 3, site 96, O 97 (GaZn3)", "note": "Its form leaves a lasting rearrangement of the film.", "r²SCAN": 0.18, "LAK": 0.16, "HSE06": 0.2}, {"member": "cell 4, site 104, O 93 (Zn3)", "r²SCAN": -0.75, "LAK": -0.75, "HSE06": -0.78}, {"member": "cell 4, site 120, O 79 (Zn4)", "HSE06": 0.51}, {"member": "cell 4, site 152, O 129 (GaZn2)", "note": "Its form leaves a lasting rearrangement of the film.", "r²SCAN": 0.27, "LAK": 0.27}, {"member": "cell 4, site 75, O 89 (Ga3)", "note": "Its form leaves a lasting rearrangement of the film.", "LAK": 1.02, "HSE06": 1.08}, {"member": "cell 5, site 113, O 82 (GaZn3)", "r²SCAN": 0.67, "LAK": 0.67, "HSE06": 0.69}, {"note": "Its form leaves a lasting rearrangement of the film. Its form lies over another that a wider search found at its site."}, {"member": "cell 5, site 126, O 108 (GaZn3)", "note": "Its form leaves a lasting rearrangement of the film. Its form lies over another that a wider search found at its site.", "r²SCAN": 0.13, "LAK": 0.15, "HSE06": 0.14}, {"member": "cell 5, site 138, O 75 (GaZn2)", "note": "Its form leaves a lasting rearrangement of the film.", "r²SCAN": -0.42, "LAK": -0.41, "HSE06": -0.43}, {"member": "cell 6, site 126, O 153 (Ga2Zn2)", "r²SCAN": 0.89, "LAK": 0.9, "HSE06": 0.95}, {"member": "cell 6, site 147, O 152 (Ga2Zn)", "note": "Its form leaves a lasting rearrangement of the film.", "r²SCAN": 0.6, "LAK": 0.63, "HSE06": 0.63}, {"HSE06": -0.52}, {"member": "cell 6, site 99, O 86 (Ga2Zn2)", "note": "Its form leaves a lasting rearrangement of the film.", "r²SCAN": 0.33, "LAK": 0.35}, {"member": "cell 7, site 107, O 108 (Ga2Zn)", "note": "Its form lies over another that a wider search found at its site.", "r²SCAN": -0.33, "LAK": -0.3, "HSE06": -0.35}, {"member": "cell 7, site 107, from a later search, O 150 (Ga2Zn)", "note": "Its form leaves a lasting rearrangement of the film.", "LAK": 1.21, "HSE06": 1.25}, {"member": "cell 7, site 122, O 118 (GaZn2)", "note": "Its form leaves a lasting rearrangement of the film. Its form lies over another that a wider search found at its site.", "r²SCAN": 0.67, "LAK": 0.67, "HSE06": 0.72}, {"member": "cell 7, site 122, from a later search, O 130 (Zn4)", "note": "Its form leaves a lasting rearrangement of the film.", "r²SCAN": 0.09, "LAK": 0.09, "HSE06": 0.08}, {"note": "Its form leaves a lasting rearrangement of the film.", "r²SCAN": 0.68, "LAK": 0.69, "HSE06": 0.72}, {"member": "cell 7, site 140, O 105 (GaZn2)", "r²SCAN": 0.55, "LAK": 0.6, "HSE06": 0.62}]}, {"quantity": "the Zn 2p shift of a metal with a share of the trapped electrons at charge 0, with the hole, in eV", "methods_and_checks": ["Plane-wave PAW DFT in VASP 6.6.1, with the potentials In_d, Ga_d_GW, Zn, O and H, at 450 eV, in a periodic amorphous cell of about 72 metal atoms, made self-consistent at the one k-point (¼, ¼, ¼). Each run begins with a rough one in PBEsol, which in a charged cell gives a BRMIX warning, as it starts from neutral atoms. Every run is a single point at a structure that r²SCAN relaxed in our DFT code, in a cell that a learned potential had quenched. A defect's structure is a minimum from a search about one site. It needn't be the lowest there, nor its charge the stable one. The cell has one defect for about 100 O, and a uniform background cancels any charge. Its O are matched to the perfect film's by the least movement, which also names any vacant site, and a distance from the defect is from the nearest of that site and its H. r²SCAN and LAK are meta-GGAs, and HSE06 is a screened hybrid. A shift is a core electron's binding energy, as XPS sees it, less its element's mean in the perfect cell. An initial-state shift has no hole, and is that of the depth of r²SCAN's 1s level, for the metals too. A shift with the hole comes from the cost in total energy of taking an electron from one atom's O 1s, In 3d, Ga 2p or Zn 2p shell and out of the cell, while the valence electrons relax, without spin, and the atoms and the other core electrons are held. That cost less the 1s level's depth is set against its mean over eight O, or two atoms of that metal, drawn at random from the perfect cell, and the difference is added to the initial-state shift. A defect's cell is aligned with the perfect one on the levels of the half of the atoms that lie furthest from the defect. The atoms described are any hydroxyl's O, the nearest metal to any H on metal and, where electrons are trapped, the nearby metal or pair of metals whose spheres gain most s electrons in r²SCAN. Beside an H, those must also match the metals that hold the electrons in our DFT code. If that leaves no O or no metal, the most changed one is added, which is that within 4 Å whose 1s level the defect moves most, up or down. In, Ga and Zn count as bonded to O within 2.65, 2.35 and 2.5 Å, and to H within 2.45, 2.2 and 2.25, and H to O within 1.3. An initial-state shift can have the wrong sign beside a defect: in our first 450 or so defects, r²SCAN's hole added 0.4 to 1.0 eV at a hydroxyl, and took 0.3 to 1.0 eV from a metal with trapped electrons, 0.2 ± 0.1 from a hydride's metal and 0.1 ± 0.2 from an O beside a vacancy. Beside a charged defect that was alone, with no free carriers, the shifts would be roughly 0.2 eV higher for each positive charge and lower for each negative one, which can be 100% of them, and that isn't added. The few drawn atoms leave the zero of the shifts with a hole unsure by about 0.04 eV, or 8% of a shift of 0.5 eV. In five defects' cells, a cutoff of 600 eV or four k-points moved r²SCAN's shifts by at most 0.01 eV, or 2% of their mean size. Between gases, such shifts were within about 5% of those of PySCF with all electrons, though each metal had only two or three gases. No larger cell was tried, and no second code has repeated a film. Against hydroxyls' measured O 1s shifts in eight crystalline hydroxides and oxyhydroxides, r²SCAN's were 14% (0.16 eV) off on average, mostly too small, which passes our bar of 25%. LAK's and HSE06's were 12% off. In amorphous InGaZnO₄, ZnGa₂O₄ and ZnAl₂O₄, seven separations of O 1s from a metal's line, less the same in that metal's own oxide, were 92% (0.23 eV) off in r²SCAN, which misses that bar, though the sources themselves scatter by 0.1 to 0.3 eV. The shifts of metal–metal bonds in GaSe and InSe had the right sign and were 33% too small, but are too few for a test. No shift at a vacancy or a hydride was checked."], "members": [{"member": "cell 1, site 108, Zn 24 (3 O)", "r²SCAN": 0.05, "LAK": 0.03, "HSE06": -0.02}, {"member": "cell 1, site 117, Zn 55 (2 O)", "note": "Its form leaves a lasting rearrangement of the film.", "r²SCAN": 0.22, "LAK": 0.18, "HSE06": 0.16}, {"member": "cell 2, site 134, Zn 63 (3 O)", "r²SCAN": -0.34, "LAK": -0.39, "HSE06": -0.42}, {"member": "cell 2, site 134, Zn 64 (3 O)", "r²SCAN": -0.23, "LAK": -0.27, "HSE06": -0.29}, {"member": "cell 2, site 95, Zn 69 (2 O)"}, {"member": "cell 3, site 113, Zn 36 (3 O)", "note": "Its form leaves a lasting rearrangement of the film.", "r²SCAN": -0.15, "LAK": -0.18, "HSE06": -0.22}, {"member": "cell 3, site 113, Zn 54 (3 O)", "note": "Its form leaves a lasting rearrangement of the film.", "r²SCAN": -0.06, "LAK": -0.07, "HSE06": -0.11}, {"member": "cell 3, site 124, Zn 34 (3 O)", "note": "Its form leaves a lasting rearrangement of the film.", "r²SCAN": -0.2, "LAK": -0.22, "HSE06": -0.27}, {"member": "cell 3, site 96, Zn 35 (3 O)", "note": "Its form leaves a lasting rearrangement of the film.", "r²SCAN": -0.07, "LAK": -0.09, "HSE06": -0.12}, {"member": "cell 3, site 96, Zn 37 (3 O)", "note": "Its form leaves a lasting rearrangement of the film.", "r²SCAN": -0.09, "LAK": -0.11, "HSE06": -0.15}, {"member": "cell 4, site 104, Zn 62 (3 O)", "r²SCAN": -0.02, "LAK": -0.09, "HSE06": -0.08}, {"member": "cell 4, site 120, Zn 29 (4 O)", "r²SCAN": 0.3, "LAK": 0.3}, {"member": "cell 4, site 120, Zn 39 (3 O)", "r²SCAN": 0.2, "LAK": 0.17, "HSE06": 0.15}, {"member": "cell 4, site 152, Zn 33 (3 O)", "r²SCAN": -0.08, "LAK": -0.1, "HSE06": -0.13}, {"member": "cell 5, site 113, Zn 44 (3 O)", "r²SCAN": -0.07, "LAK": -0.08, "HSE06": -0.15}, {"LAK": 0.59, "HSE06": 0.49}, {"member": "cell 5, site 126, Zn 60 (2 O)", "r²SCAN": 0.04, "LAK": 0.03, "HSE06": -0.03}, {"member": "cell 6, site 126, Zn 62 (3 O)", "r²SCAN": -0.32, "LAK": -0.41, "HSE06": -0.42}, {"member": "cell 6, site 147, Zn 35 (3 O)", "r²SCAN": 0.05, "LAK": -0.01, "HSE06": -0.02}, {"member": "cell 6, site 73, Zn 46 (3 O)", "r²SCAN": 0.54, "LAK": 0.54, "HSE06": 0.51}, {"member": "cell 7, site 107, Zn 57 (2 O)", "r²SCAN": 0.18, "LAK": 0.12, "HSE06": 0.1}, {"r²SCAN": -0.05, "LAK": -0.07, "HSE06": -0.2}, {"member": "cell 7, site 140, Zn 25 (3 O)", "r²SCAN": 0.18, "LAK": 0.15, "HSE06": 0.11}]}, {"quantity": "the Zn 2p shift of the most changed metal within 4 Å at charge +2, with the hole, in eV", "methods_and_checks": ["Plane-wave PAW DFT in VASP 6.6.1, with the potentials In_d, Ga_d_GW, Zn, O and H, at 450 eV, in a periodic amorphous cell of about 72 metal atoms, made self-consistent at the one k-point (¼, ¼, ¼). Each run begins with a rough one in PBEsol, which in a charged cell gives a BRMIX warning, as it starts from neutral atoms. Every run is a single point at a structure that r²SCAN relaxed in our DFT code, in a cell that a learned potential had quenched. A defect's structure is a minimum from a search about one site. It needn't be the lowest there, nor its charge the stable one. The cell has one defect for about 100 O, and a uniform background cancels any charge. Its O are matched to the perfect film's by the least movement, which also names any vacant site, and a distance from the defect is from the nearest of that site and its H. r²SCAN and LAK are meta-GGAs, and HSE06 is a screened hybrid. A shift is a core electron's binding energy, as XPS sees it, less its element's mean in the perfect cell. An initial-state shift has no hole, and is that of the depth of r²SCAN's 1s level, for the metals too. A shift with the hole comes from the cost in total energy of taking an electron from one atom's O 1s, In 3d, Ga 2p or Zn 2p shell and out of the cell, while the valence electrons relax, without spin, and the atoms and the other core electrons are held. That cost less the 1s level's depth is set against its mean over eight O, or two atoms of that metal, drawn at random from the perfect cell, and the difference is added to the initial-state shift. A defect's cell is aligned with the perfect one on the levels of the half of the atoms that lie furthest from the defect. The atoms described are any hydroxyl's O, the nearest metal to any H on metal and, where electrons are trapped, the nearby metal or pair of metals whose spheres gain most s electrons in r²SCAN. Beside an H, those must also match the metals that hold the electrons in our DFT code. If that leaves no O or no metal, the most changed one is added, which is that within 4 Å whose 1s level the defect moves most, up or down. In, Ga and Zn count as bonded to O within 2.65, 2.35 and 2.5 Å, and to H within 2.45, 2.2 and 2.25, and H to O within 1.3. An initial-state shift can have the wrong sign beside a defect: in our first 450 or so defects, r²SCAN's hole added 0.4 to 1.0 eV at a hydroxyl, and took 0.3 to 1.0 eV from a metal with trapped electrons, 0.2 ± 0.1 from a hydride's metal and 0.1 ± 0.2 from an O beside a vacancy. Beside a charged defect that was alone, with no free carriers, the shifts would be roughly 0.2 eV higher for each positive charge and lower for each negative one, which can be 100% of them, and that isn't added. The few drawn atoms leave the zero of the shifts with a hole unsure by about 0.04 eV, or 8% of a shift of 0.5 eV. In five defects' cells, a cutoff of 600 eV or four k-points moved r²SCAN's shifts by at most 0.01 eV, or 2% of their mean size. Between gases, such shifts were within about 5% of those of PySCF with all electrons, though each metal had only two or three gases. No larger cell was tried, and no second code has repeated a film. Against hydroxyls' measured O 1s shifts in eight crystalline hydroxides and oxyhydroxides, r²SCAN's were 14% (0.16 eV) off on average, mostly too small, which passes our bar of 25%. LAK's and HSE06's were 12% off. In amorphous InGaZnO₄, ZnGa₂O₄ and ZnAl₂O₄, seven separations of O 1s from a metal's line, less the same in that metal's own oxide, were 92% (0.23 eV) off in r²SCAN, which misses that bar, though the sources themselves scatter by 0.1 to 0.3 eV. The shifts of metal–metal bonds in GaSe and InSe had the right sign and were 33% too small, but are too few for a test. No shift at a vacancy or a hydride was checked."], "members": [{"member": "cell 1, site 108, Zn 57 (4 O)", "r²SCAN": 0.54, "LAK": 0.54, "HSE06": 0.56}, {"member": "cell 1, site 117, Zn 59 (3 O)", "r²SCAN": 0.13, "LAK": 0.07, "HSE06": 0.12}, {"member": "cell 1, site 123, Zn 33 (3 O)", "note": "Its form lies over another that a wider search found at its site.", "HSE06": 1.13}, {"member": "cell 1, site 154, Zn 34 (4 O)", "note": "Its form lies over another that a wider search found at its site.", "r²SCAN": 0.17, "LAK": 0.16, "HSE06": 0.19}, {"member": "cell 1, site 154, from a later search, Zn 25 (3 O)", "note": "Its form leaves a lasting rearrangement of the film.", "r²SCAN": 0.27, "LAK": 0.23}, {"member": "cell 2, site 108, Zn 33 (4 O)", "note": "Its form leaves a lasting rearrangement of the film.", "r²SCAN": 0.54, "LAK": 0.56, "HSE06": 0.6}, {"member": "cell 2, site 134, Zn 46 (3 O)", "note": "Its form leaves a lasting rearrangement of the film.", "r²SCAN": 0.65, "LAK": 0.64, "HSE06": 0.7}, {"member": "cell 2, site 95, Zn 43 (4 O)", "note": "Its form leaves a lasting rearrangement of the film.", "r²SCAN": 0.54, "HSE06": 0.59}, {"member": "cell 3, site 113, Zn 30 (4 O)", "note": "Its form leaves a lasting rearrangement of the film.", "r²SCAN": -1.01, "HSE06": -1.05}, {"member": "cell 3, site 124, Zn 34 (3 O)", "r²SCAN": 0.81, "LAK": 0.81, "HSE06": 0.87}, {"r²SCAN": 0.51, "LAK": 0.54, "HSE06": 0.55}, {"member": "cell 3, site 96, Zn 37 (3 O)", "note": "Its form leaves a lasting rearrangement of the film.", "r²SCAN": 0.74, "LAK": 0.74, "HSE06": 0.8}, {"member": "cell 4, site 104, Zn 41 (3 O)", "LAK": 0.81, "HSE06": 0.9}, {"member": "cell 4, site 120, Zn 39 (3 O)", "r²SCAN": 0.89, "HSE06": 0.95}, {"member": "cell 4, site 152, Zn 52 (4 O)", "note": "Its form leaves a lasting rearrangement of the film.", "LAK": -0.47, "HSE06": -0.52}, {"member": "cell 4, site 75, Zn 41 (3 O)", "note": "Its form leaves a lasting rearrangement of the film.", "r²SCAN": 0.68, "LAK": 0.65, "HSE06": 0.72}, {"member": "cell 5, site 113, Zn 31 (4 O)", "r²SCAN": 0.56, "LAK": 0.58, "HSE06": 0.56}, {"note": "Its form leaves a lasting rearrangement of the film. Its form lies over another that a wider search found at its site."}, {"member": "cell 5, site 138, Zn 68 (4 O)", "note": "Its form leaves a lasting rearrangement of the film.", "HSE06": 0.32}, {"member": "cell 6, site 126, Zn 59 (3 O)", "r²SCAN": 0.77, "HSE06": 0.82}, {"member": "cell 6, site 147, Zn 35 (3 O)", "note": "Its form leaves a lasting rearrangement of the film.", "r²SCAN": 0.95, "LAK": 0.93, "HSE06": 1.0}, {"member": "cell 6, site 99, Zn 43 (3 O)", "note": "Its form leaves a lasting rearrangement of the film.", "r²SCAN": 0.74}, {"member": "cell 7, site 107, from a later search, Zn 32 (4 O)", "note": "Its form leaves a lasting rearrangement of the film.", "r²SCAN": 0.57, "HSE06": 0.59}, {"member": "cell 7, site 122, from a later search, Zn 68 (4 O)", "note": "Its form leaves a lasting rearrangement of the film.", "r²SCAN": 0.3, "LAK": 0.28}, {"note": "Its form leaves a lasting rearrangement of the film.", "r²SCAN": 0.66, "LAK": 0.64, "HSE06": 0.71}]}, {"quantity": "the Ga 2p shift of the most changed metal within 4 Å at charge +2, with the hole, in eV", "methods_and_checks": ["Plane-wave PAW DFT in VASP 6.6.1, with the potentials In_d, Ga_d_GW, Zn, O and H, at 450 eV, in a periodic amorphous cell of about 72 metal atoms, made self-consistent at the one k-point (¼, ¼, ¼). Each run begins with a rough one in PBEsol, which in a charged cell gives a BRMIX warning, as it starts from neutral atoms. Every run is a single point at a structure that r²SCAN relaxed in our DFT code, in a cell that a learned potential had quenched. A defect's structure is a minimum from a search about one site. It needn't be the lowest there, nor its charge the stable one. The cell has one defect for about 100 O, and a uniform background cancels any charge. Its O are matched to the perfect film's by the least movement, which also names any vacant site, and a distance from the defect is from the nearest of that site and its H. r²SCAN and LAK are meta-GGAs, and HSE06 is a screened hybrid. A shift is a core electron's binding energy, as XPS sees it, less its element's mean in the perfect cell. An initial-state shift has no hole, and is that of the depth of r²SCAN's 1s level, for the metals too. A shift with the hole comes from the cost in total energy of taking an electron from one atom's O 1s, In 3d, Ga 2p or Zn 2p shell and out of the cell, while the valence electrons relax, without spin, and the atoms and the other core electrons are held. That cost less the 1s level's depth is set against its mean over eight O, or two atoms of that metal, drawn at random from the perfect cell, and the difference is added to the initial-state shift. A defect's cell is aligned with the perfect one on the levels of the half of the atoms that lie furthest from the defect. The atoms described are any hydroxyl's O, the nearest metal to any H on metal and, where electrons are trapped, the nearby metal or pair of metals whose spheres gain most s electrons in r²SCAN. Beside an H, those must also match the metals that hold the electrons in our DFT code. If that leaves no O or no metal, the most changed one is added, which is that within 4 Å whose 1s level the defect moves most, up or down. In, Ga and Zn count as bonded to O within 2.65, 2.35 and 2.5 Å, and to H within 2.45, 2.2 and 2.25, and H to O within 1.3. An initial-state shift can have the wrong sign beside a defect: in our first 450 or so defects, r²SCAN's hole added 0.4 to 1.0 eV at a hydroxyl, and took 0.3 to 1.0 eV from a metal with trapped electrons, 0.2 ± 0.1 from a hydride's metal and 0.1 ± 0.2 from an O beside a vacancy. Beside a charged defect that was alone, with no free carriers, the shifts would be roughly 0.2 eV higher for each positive charge and lower for each negative one, which can be 100% of them, and that isn't added. The few drawn atoms leave the zero of the shifts with a hole unsure by about 0.04 eV, or 8% of a shift of 0.5 eV. In five defects' cells, a cutoff of 600 eV or four k-points moved r²SCAN's shifts by at most 0.01 eV, or 2% of their mean size. Between gases, such shifts were within about 5% of those of PySCF with all electrons, though each metal had only two or three gases. No larger cell was tried, and no second code has repeated a film. Against hydroxyls' measured O 1s shifts in eight crystalline hydroxides and oxyhydroxides, r²SCAN's were 14% (0.16 eV) off on average, mostly too small, which passes our bar of 25%. LAK's and HSE06's were 12% off. In amorphous InGaZnO₄, ZnGa₂O₄ and ZnAl₂O₄, seven separations of O 1s from a metal's line, less the same in that metal's own oxide, were 92% (0.23 eV) off in r²SCAN, which misses that bar, though the sources themselves scatter by 0.1 to 0.3 eV. The shifts of metal–metal bonds in GaSe and InSe had the right sign and were 33% too small, but are too few for a test. No shift at a vacancy or a hydride was checked."], "members": [{"member": "cell 2, site 131, Ga 23 (4 O)", "note": "Its form leaves a lasting rearrangement of the film.", "r²SCAN": 0.12, "LAK": 0.14, "HSE06": 0.16}, {"member": "cell 5, site 126, Ga 8 (4 O)", "note": "Its form leaves a lasting rearrangement of the film. Its form lies over another that a wider search found at its site.", "r²SCAN": 0.28, "LAK": 0.3, "HSE06": 0.33}, {"member": "cell 6, site 73, Ga 17 (3 O)", "r²SCAN": 0.7, "LAK": 0.67, "HSE06": 0.82}, {"member": "cell 7, site 107, Ga 11 (4 O)", "note": "Its form lies over another that a wider search found at its site.", "r²SCAN": -0.33, "LAK": -0.33, "HSE06": -0.35}, {"member": "cell 7, site 122, Ga 19 (3 O)", "note": "Its form leaves a lasting rearrangement of the film. Its form lies over another that a wider search found at its site.", "r²SCAN": 0.95, "LAK": 0.9, "HSE06": 1.07}, {"member": "cell 7, site 140, Ga 9 (3 O)", "r²SCAN": 0.67, "LAK": 0.65, "HSE06": 0.77}], "agreement": {"margin": 0.05, "all methods": {"on_each_member's_sign": {"agree": 6, "disagree": 0}, "on_each_pair's_order": {"agree": 14, "disagree": 0, "too_close_to_tell": 1}}, "LAK against r²SCAN": {"on_each_member's_sign": {"agree": 6, "disagree": 0}, "on_each_pair's_order": {"agree": 14, "disagree": 0, "too_close_to_tell": 1}, "mean_difference": -0.01, "mean_absolute_difference_as_percent_of_the_mean_size": 4.6, "mean_absolute_difference_in_changes_between_members_as_percent_of_their_mean_size": 6.1}, "HSE06 against r²SCAN": {"on_each_member's_sign": {"agree": 6, "disagree": 0}, "on_each_pair's_order": {"agree": 14, "disagree": 0, "too_close_to_tell": 1}, "mean_difference": 0.0683, "mean_absolute_difference_as_percent_of_the_mean_size": 14.8, "mean_absolute_difference_in_changes_between_members_as_percent_of_their_mean_size": 11.6}}}]}